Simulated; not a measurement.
{"formula": "Mg4B2S6O25", "space_group": "P-3", "property": "spin–orbit splittings at the band edges", "method": {"name": "r²SCAN with spin–orbit coupling", "program": "dft", "known_error": "In our tests on 11 semiconductors with no atom heavier than tellurium, r²SCAN's split-off energies were typically 5% under the measured ones (in Carrier and Wei, arXiv:cond-mat/0403409), while its gaps are usually too narrow, and its spin splittings have had only one test against measurement (Sakano et al., arXiv:1205.3005)."}, "notes": ["The bands, and so the gap, were made self-consistent with spin–orbit coupling, with no atom moved.", "The crystal has an inversion, which with time reversal keeps every level twofold, so no band's spins are split.", "The remaining notes are on the crystal's structure and ground state.", "The gap in r²SCAN is typically 20 to 30% too narrow, by our tests."], "values": {"r²SCAN_gap_without_the_coupling_eV": 6.97, "r²SCAN_gap_with_the_coupling_eV": 6.97, "valence_top_at": "Γ", "conduction_bottom_at": "Γ", "valence_spin_splitting_meV": 0, "valence_spin_splitting_coefficient_α_eV_Å": 0, "conduction_spin_splitting_meV": 0, "conduction_spin_splitting_coefficient_α_eV_Å": 0}, "structure": {"cell": {"a": 8.022, "c": 7.511}, "sites": [["Mg", "2d", "1/3", "2/3", 0.0464], ["Mg", "2d", "1/3", "2/3", 0.4469], ["B", "2c", 0, 0, 0.1798], ["S", "6g", 0.0405, 0.3529, 0.7481], ["O", "1a", 0, 0, 0], ["O", "6g", 0.0553, 0.864, 0.2622], ["O", "6g", 0.1224, 0.6089, 0.2468], ["O", "6g", 0.1561, 0.4235, 0.9092], ["O", "6g", 0.1523, 0.4325, 0.5869]], "relaxed_in": "r²SCAN", "starting_structure": "a calculated one from the Open Quantum Materials Database"}, "ground_state": {"method": "r²SCAN", "program": "dft", "energy_above_hull_meV_per_atom": 0, "magnetic_order": "none"}, "notes_on_the_results": {"notes": ["Without the coupling, neither edge is a threefold level that lies clear of the other bands, so no split-off energy is given."]}, "run_times": {"this_property": ["r²SCAN+SOC single point with band energies (37 atoms, 3×3×3 k-mesh, with a search for the band edges over many further k-points): 25 s on 16 vCPUs (AMD EPYC)."]}}